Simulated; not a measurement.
{"formula": "BiAuBr6", "space_group": "P-1", "property": "band gap", "method": {"name": "HSE06, without phonons or spin–orbit coupling, but for the values that name the coupling", "program": "dft", "known_error": "In our tests on 150 semiconductors to which it gave 1 to 4 eV, HSE06 missed the measured gap by 0.3 eV on average, and was up to about 1 eV too narrow in ionic ones."}, "notes": ["HSE06's band edges were sought on its k-mesh, at points where the ground state's bands lie at or near their edges, and where its own levels pointed to a narrower gap. So a place that symmetry doesn't fix is usually taken from those bands, and is only rough.", "The change that spin–orbit coupling makes to the gap is from HSE06 made self-consistent with it.", "In our tests on 16 gaps under 4 eV, HSE06 with the coupling was 0.2 eV narrower than measured on average, and it can be 1 eV narrower in an ionic crystal.", "Coordinates of k are in the reciprocal axes of the conventional cell."], "values": {"band_gap_eV": 2.11, "gap_type": "indirect", "valence_top_at": "near k = (0.08, 0.03, −0.53)", "conduction_bottom_at": "zone-boundary point k = (0.5, −0.5, 0.5)", "least_direct_gap_eV": 2.19, "least_direct_gap_at": "near k = (0.47, −0.58, 0.11)", "band_gap_with_spin_orbit_eV": 2.02, "least_direct_gap_with_spin_orbit_eV": 2.12}, "structure": {"cell": {"a": 7.29, "b": 10.613, "c": 14.417, "alpha": 105.41, "beta": 94.13, "gamma": 110.01}, "sites": [["Bi", "2i", 0.0249, 0.6872, 0.1303], ["Bi", "2i", 0.406, 0.0768, 0.3797], ["Au", "1a", 0, 0, 0], ["Au", "1h", 0.5, 0.5, 0.5], ["Au", "2i", 0.3004, 0.6349, 0.766], ["Br", "2i", 0.0086, 0.9425, 0.2772], ["Br", "2i", 0.047, 0.4693, 0.2198], ["Br", "2i", 0.2168, 0.2857, 0.4893], ["Br", "2i", 0.242, 0.8965, 0.0309], ["Br", "2i", 0.2427, 0.9535, 0.5176], ["Br", "2i", 0.2471, 0.8441, 0.7507], ["Br", "2i", 0.263, 0.1987, 0.9736], ["Br", "2i", 0.2697, 0.5637, 0.0209], ["Br", "2i", 0.2776, 0.6266, 0.4953], ["Br", "2i", 0.3474, 0.4197, 0.7741], ["Br", "2i", 0.3528, 0.2584, 0.2471], ["Br", "2i", 0.4087, 0.8157, 0.2599]], "relaxed_in": "r²SCAN+rVV10", "starting_structure": "a measured one from the Crystallography Open Database"}, "ground_state": {"method": "r²SCAN+rVV10", "program": "dft", "energy_above_hull_meV_per_atom": 0, "band_gap_eV": 1.36, "band_gap_with_spin_orbit_eV": 1.3, "magnetic_order": "none"}, "run_times": {"this_property": ["HSE06 single point with band energies, 2 runs (32 atoms, 6 k-points): 47 s (bands at 5 k-points) and 49 s (bands at 8 k-points) on 32 vCPUs (AMD EPYC).", "HSE06+SOC single point with band energies (32 atoms, 6 k-points, bands at 5 k-points): 6.4 min on 32 vCPUs (AMD EPYC).", "Together these used 4.3 vCPU-hours."]}}